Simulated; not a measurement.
{"formula": "AlPTe4", "space_group": "P-42c", "property": "relaxed structure and formation energy", "method": {"name": "r²SCAN+rVV10", "program": "dft", "known_error": "On crystals of molecules or chains in our tests, it missed measured formation enthalpies by 0.07 eV per atom and volumes by 3% on average. Its competing phases and elements may have used any of our builds. Put on one zero, their energies agreed within 0.13 meV per atom in nine of ten, but about one magnetic run in fifty ended in another state."}, "notes": ["A learned potential took the relaxation's first steps, and DFT finished it. No distortion of lower symmetry was looked for, except any that an order of spins or orbitals brings, so the crystal may be unstable against one.", "The values with spin–orbit coupling rest on a further run, with no atom moved. All the others leave it out.", "The hull is built from a list of measured and predicted phases of these elements, in the same method. Most of those were relaxed by a learned potential and then loosely by DFT, which in a few left the potential's cell as it was.", "The formation energy is relative to fcc Al, black P (measured enthalpies usually start from red P or else from white P, which lies higher) and trigonal Te.", "Without spin–orbit coupling, a narrow gap in r²SCAN+rVV10 of a compound of Sb, Te, Hg or Tl can be too wide as well as too narrow."], "caution": "Some of these results are doubtful; see the notes after them.", "values": {"formation_energy_eV_per_atom": -0.134, "energy_above_hull_meV_per_atom": 109, "cohesive_energy_eV_per_atom": 3.02, "band_gap_eV": 0.65, "gap_is_direct": true, "least_direct_gap_eV": 0.65, "density_g_per_cm3": 4.53, "volume_Å3_per_atom": 34.71, "magnetic_order": "none", "formation_energy_with_spin_orbit_eV_per_atom": -0.129, "band_gap_with_spin_orbit_eV": 0.62, "least_direct_gap_with_spin_orbit_eV": 0.62, "dimensions_of_bonding": 1, "is_polar": false, "nearest_neighbours_Å": {"P–Te": 2.53, "Al–Te": 2.62}, "neighbours": {"Al": "4 Te at 2.62 Å [AlTe₄ tetrahedron, angles 96 to 121°]", "P": "4 Te at 2.53 Å", "Te": "1 P at 2.53 Å and 1 Al at 2.62 Å (P–Te–Al 82°)"}, "lowest_mixture_of_other_formulas": [{"formula": "Te", "share_of_atoms": 0.667}, {"formula": "AlP", "space_group": "F-43m", "share_of_atoms": 0.333, "formation_energy_eV_per_atom": -0.729, "structure_is_from": "the Materials Project"}], "energy_above_that_mixture_meV_per_atom": 109}, "structure": {"cell": {"a": 6.741, "c": 9.166}, "sites": [["Al", "2a", 0, 0, 0.25], ["P", "2b", 0.5, 0, 0.25], ["Te", "8n", 0.1922, 0.2603, 0.5922]], "relaxed_in": "r²SCAN+rVV10", "before_relaxation": {"source": "a guess, made by putting other elements into another crystal's structure, and relaxing or resizing it with learned potentials", "space_group": "P-42c", "cell": {"a": 6.772, "c": 9.324}, "sites": [["Al", "2a", 0, 0, 0.25], ["P", "2b", 0.5, 0, 0.25], ["Te", "8n", 0.1911, 0.2594, 0.595]]}}, "notes_on_the_results": {"notes": ["With a gap as narrow as this crystal's, r²SCAN+rVV10 can put the wrong valley lowest, as it does in Ge.", "The strongest bonds, judged by their lengths, form chains, and the shortest contact between those is Te–Te at 3.52 Å.", "Learned potentials relaxed some other structures of this formula and put them higher, and DFT didn't calculate them, so one may still be lower. The nearest is in space group I222, and is estimated to lie about 55 meV per atom higher.", "The relaxed crystal is itself among the listed phases, one built by analogy with a form of AlPS₄.", "No moments survive from a start with parallel spins.", "The band gap is direct, at Γ."]}, "run_times": {"relaxation_and_ground_state": ["The learned potential PET-MAD, first guess at the structure, which DFT may not use (12 atoms): 12 s on 4 vCPUs (AMD EPYC).", "r²SCAN+rVV10 single point, 2 runs (12 atoms, 36 k-points): 12 s and 20 s (spin-polarised) on 4 vCPUs (AMD EPYC).", "r²SCAN+rVV10 relaxation, 2 runs (12 atoms): 9 s (96 k-points, 2 steps) and 14 s (54 k-points, 6 steps) on 16 vCPUs (AMD EPYC).", "r²SCAN+rVV10 single point with band energies (12 atoms, 64 k-points, bands at 39 k-points): 13 s on 16 vCPUs (AMD EPYC).", "r²SCAN+rVV10 single point with band energies (12 atoms, 64 k-points, bands at 3 k-points): 16 s on 4 vCPUs (AMD EPYC).", "r²SCAN+rVV10+SOC single point with band energies (12 atoms, 36 k-points, bands at 8 k-points): 16 s on 16 vCPUs (AMD EPYC).", "Together these used 18 vCPU-minutes."]}}